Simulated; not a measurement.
{"formula": "Rb2PbO3", "space_group": "Cmc2_1", "property": "refractive index and optical absorption", "method": {"name": "r²SCAN by independent particles, moved to HSE06's gap, without excitons, local fields, phonons or spin–orbit coupling", "program": "dft", "known_error": "In our tests on 54 crystals with direct gaps over 1.2 eV, it missed the refractive index measured below the gap by 3% on average, while Abbe numbers were about a quarter too high, and absorption near the edge was often only half the measured."}, "notes": ["If p, d or f levels of Pb form a band edge, spin–orbit coupling mixes them, which can brighten a weak or forbidden transition, though not one that parity forbids, and can shrink the spread between polarisations.", "The onsets share the error of HSE06's gap. In our tests on 150 semiconductors to which it gave 1 to 4 eV, HSE06 missed the measured gap by 0.3 eV on average, and was up to about 1 eV too narrow in ionic ones.", "The remaining notes are on the crystal's structure and ground state.", "The gap in r²SCAN is typically 20 to 30% too narrow, by our tests."], "values": {"refractive_index_at_long_wavelengths": 1.88, "electronic_permittivity": 3.53, "refractive_index_at_589_nm": 1.97, "refractive_index_at_589_nm_by_polarisation": {"along a": 1.93, "along b": 1.96, "along c": 2.02}, "birefringence_at_long_wavelengths": 0.061, "birefringence_at_589_nm": 0.085, "abbe_number": 10, "onset_of_direct_absorption_at_1_per_μm_eV": 2.82, "onset_above_band_gap_eV": 0.09, "onset_of_direct_absorption_at_10_per_μm_eV": 3.41, "direct_absorption_at_589_nm_per_μm": 0, "efficiency_of_an_ideal_solar_cell_0.5_μm_thick_by_direct_absorption_percent": 6.5}, "structure": {"cell": {"a": 10.932, "b": 7.411, "c": 6.048}, "sites": [["Rb", "8b", 0.1622, 0.143, 0], ["Pb", "4a", 0, 0.4069, 0.4741], ["O", "4a", 0, 0.1391, 0.4014], ["O", "8b", 0.1295, 0.5216, 0.2343]], "relaxed_in": "r²SCAN", "starting_structure": "a measured one from the Crystallography Open Database"}, "ground_state": {"method": "r²SCAN", "program": "dft", "energy_above_hull_meV_per_atom": 0, "magnetic_order": "none"}, "notes_on_the_results": {"notes": ["Every transition is moved up by 0.86 eV, which makes the least direct gap 2.75 eV, as in HSE06. That is also its band gap, to within 0.02 eV.", "The transition across r²SCAN's least direct gap, at Γ, is weak: its Kane energy 2|p|²/m is 0.51 eV, as a mean over polarisations (0.00 along a, 0.00 along b and 1.5 along c). The first transition at that point whose mean Kane energy is 1 eV or more lies 0.50 eV higher.", "Some polarisation reaches 1 per μm at 2.76 eV, and at 3.01 eV all of them do, a spread of 0.25 eV. By axis, it is first reached at 3.01 eV along a, 3.00 eV along b and 2.76 eV along c.", "Up to 10 eV, the mean ε₂, smoothed, has 5 peaks, of which the lowest in energy and the most prominent are 2.6 at 4.0 eV, 2.0 at 6.0 eV, 3.8 at 7.3 eV and 3.0 at 7.9 eV.", "Sunlight (AM1.5G) offers 3.6 mA/cm² above the band gap of 2.74 eV, of which a film 500 nm thick on a mirror, with no reflection at its front, absorbs 2.9. With only the radiative loss of a perfect absorber with that gap, a film's efficiency would be 6.5%."]}, "run_times": {"this_property": ["HSE06 single point (12 atoms, 36 k-points): 23 s on 16 vCPUs (AMD EPYC).", "r²SCAN single point with independent-particle optics, 2 runs (12 atoms, 72 k-points): 11 s (1 k-point for the optics, 20 empty bands) and 5.0 min (48 empty bands) on 4 vCPUs (AMD EPYC).", "Together these used 27 vCPU-minutes."]}}